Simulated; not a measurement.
{"material": "amorphous InGaZnO₄", "defect": "Zr in place of In", "method": "These results are calculated by density functional theory, in the hybrid HSE06 unless a key names another functional. The film is modelled by 6 periodic cells, with no surface, which were chosen from 8 for a low energy and a wide gap. First the learned potential PET-MAD-S 1.6 quenched them from the melt at about 60 K/ps, with springs to keep hot anions from pairing. r²SCAN then aged each by keeping whichever of over 100 local disturbances lowered it, and r²SCAN+rVV10 relaxed it to zero stress. Plain r²SCAN then relaxed its atoms once more. Each site is a random In atom of a cell. The film only relaxes about the defect, and isn't melted or annealed with it, so an impurity that was there during growth may be bonded otherwise. Our plane-wave PAW DFT code relaxed each charge at fixed volume and spin, first in r²SCAN (500 eV) from distorted starts and from the neighbouring charges' structures, and then in HSE06 (450 eV) from the best of those, at the k-point (¼, ¼, ¼), with Γ too for the band edges. Spin–orbit coupling and zero-point motion are left out. Charged cells have Kumagai and Oba's correction, and vertical levels that of Gake et al., both in our own code, with the film's dielectric constants from perturbation theory in r²SCAN, at Γ in one to three of its cells.", "known_error": "In our tests, mostly on vacancies, H and main-group guests in oxides and nitrides, a site's thermodynamic level in HSE06 moved by 0.05 eV in VASP at the same structures (root mean square), by 0.2 in a cell four times as large, and by 0.2 with 60% more starts, which moved a mean of six sites by 0.1. Most hardly moved, and a few by 1 eV or more. Those starts moved HSE06's vertical levels by 0.4 eV, and formation energies in both HSE06 and r²SCAN by 0.2, apart from two sites in Si₃N₄. Where we compared them, HSE06's gaps of such cells lay from about 1.5 eV under measured ones (SiO₂ and AlN) to about 1 over (Nb₂O₅), so whether a level near an edge is in a real film's gap isn't settled.", "check_against_measurements": "In HSE06, eleven vertical levels in amorphous oxides were 0.9 eV from measured absorption, photoemission and detrapping energies (root mean square), which misses our bar of 0.6, though an absorption also has the attraction that these leave out. The error in a change was 1.2 eV, against 2.1 for predicting none. HSE06's thermodynamic levels in two silicate glasses failed against redox potentials in melts: under 80% of pairs were in order, and changes were worse than predicting none. A melt compensates each charge and these cells don't, and the errors follow the defect's charge, by about 1 eV for each unit.", "definitions": "A level is the Fermi level at which two relaxed charges are equal in energy, whatever barrier lies between them. A vertical level keeps the atoms of its first charge, and has no attraction between electron and hole. Each method's edges are its own highest filled and lowest empty levels of the same cell with nothing added. They can be tail states, and they and the film's own traps can lie on the miscoordinated atoms that a fast quench leaves. U is the level at which a charge gains an electron less that at which it loses one. It is given only at sites where every carrier is on or beside the defect, and the spin on the Zr changes in both steps with no bond between anions made or broken, so its mean needn't be the difference of the mean levels. A carrier counts as spread if under about half of it lies in a sphere of 15 atoms' volume. So small a cell can't hold a shallow, hydrogen-like state. A state with no unpaired electron is spin-restricted. Each method has its own state of each charge, which is the lowest that it found, except that one with a spread carrier has to be 0.7 eV lower to count, and one with a carrier trapped elsewhere 0.5 eV. Charges that weren't tried can be lower, as the film itself can trap further carriers. A bond is any contact within 0.45 Å of the covalent radii's sum that no third atom bridges at over 80°. Formation energies have the Fermi level at the method's own valence edge, and exchange atoms with ω-Zr and tetragonal In. They leave out what the glass itself gained, where undoing the defect shows a gain. If the Zr held all the change, its formal valence would be the charge plus 3. An atom's spin or share is that in its Voronoi cell.", "charges_tried": ["+1", "0", "−1"], "site": "4 of 6", "place_angstrom": [9.68, 1.56, 0.81], "bonds_of_the_In_that_was_there_in_r2scan": "O at 2.02, O at 2.03, O at 2.27, O at 2.32, O at 2.44 Å", "the_host_cells_atoms_by_number_of_bonds_in_r2scan": {"Ga": {"4": 9, "5": 5, "6": 1}, "In": {"5": 5, "6": 10}, "O": {"3": 24, "4": 36}, "Zn": {"4": 11, "5": 4}}, "structure_before_relaxing_made_from_the_r2scan_host": {"lattice_angstrom": [[10.903, -0.011, -0.027], [-0.012, 10.698, -0.102], [-0.027, -0.1, 10.955]], "positions_angstrom": {"Ga1": [5.69, 5.49, 4.15], "Ga2": [9.83, 1.01, 4.79], "Ga3": [9.52, 4.23, 11.1], "Ga4": [4.11, -0.54, 3.29], "Ga5": [3.78, 9.61, 0.17], "Ga6": [2.34, 6.7, 9.95], "Ga7": [9.78, 8.36, 5.24], "Ga8": [8.16, 7.44, -0.08], "Ga9": [10.02, 4.22, 5.88], "Ga10": [1.46, 1.82, 6.13], "Ga11": [1.55, 4.39, 7.52], "Ga12": [-0.01, 6.71, 0.47], "Ga13": [7.14, 2.9, 5.71], "Ga14": [5.01, 8.21, 5.47], "Ga15": [5.27, 1.11, 8.09], "In16": [8.59, 1.51, 8.51], "In17": [2.72, 9.09, 8.07], "In18": [6.26, 4.55, 12.26], "In19": [7.21, 10.22, 10.59], "In20": [3.75, 6.66, 1.92], "In21": [1.58, 0.93, 1.96], "In22": [7.14, 10.53, 5.3], "In23": [7.26, 4.57, 8.95], "In24": [11.16, 9.44, 10.3], "In25": [0.88, 8.36, 2.6], "In26": [9.12, 5.59, 3.28], "In27": [4.13, 5.8, 7.1], "In28": [4.2, 4.17, -1.23], "In29": [3.87, 2.98, 3.33], "O30": [9.85, 7.59, 10.16], "O31": [3.21, 2.49, 10.66], "O32": [10.76, 5.06, 7.33], "O33": [8.02, 0.63, 1.49], "O34": [9.54, 3.87, 1.92], "O35": [7.96, 1.67, 4.49], "O36": [6.08, 3.6, 10.45], "O37": [9.01, 0.54, 6.68], "O38": [3.69, 0.23, 8.37], "O39": [5.23, 7.38, 3.78], "O40": [9.3, 10.7, 9.89], "O41": [10.69, 9.85, 1.39], "O42": [1.63, 2.57, 7.81], "O43": [3.7, 7.79, 6.78], "O44": [4.45, 4.93, 2.85], "O45": [3.91, 9.66, 4.97], "O46": [2.21, 10.51, 0.02], "O47": [7.72, 8.63, 1.25], "O48": [5.56, 3.63, 4.93], "O49": [2.52, 4.99, 6.0], "O50": [9.61, 8.48, 7.1], "O51": [2.04, 9.99, 3.12], "O52": [8.32, 4.37, 5.25], "O53": [5.74, 2.71, 2.07], "O54": [2.07, 6.73, 3.03], "O55": [0.3, 5.04, -0.19], "O56": [-0.04, 4.95, 4.36], "O57": [3.71, 8.11, 9.82], "O58": [3.05, 5.4, 11.16], "O59": [10.59, 1.43, 3.07], "O60": [8.25, 6.23, 7.98], "O61": [0.65, 8.06, 4.85], "O62": [8.11, 5.48, 10.88], "O63": [6.79, 0.59, 8.94], "O64": [1.24, 7.59, 8.7], "O65": [5.65, 6.68, 0.85], "O66": [0.68, 2.01, 0.3], "O67": [3.73, 1.06, 2.41], "O68": [1.96, 3.17, 2.44], "O69": [5.79, 6.15, 5.9], "O70": [6.55, 8.85, 6.33], "O71": [7.79, 3.18, 7.49], "O72": [5.41, 5.67, 8.77], "O73": [10.7, 2.55, 5.58], "O74": [2.7, 5.26, 8.66], "O75": [1.02, 10.36, 8.58], "O76": [4.71, 2.93, 8.02], "O77": [8.9, 2.84, 10.13], "O78": [7.13, 5.43, 2.98], "O79": [0.73, 0.15, 5.84], "O80": [7.06, 8.27, 9.62], "O81": [9.15, 9.87, 4.26], "O82": [2.93, 2.13, 5.09], "O83": [6.08, 10.27, 3.39], "O84": [8.66, 7.05, 4.75], "O85": [10.09, 7.01, 2.05], "O86": [5.94, 1.32, 6.31], "O87": [4.17, 8.82, 1.79], "O88": [1.47, 7.77, 0.44], "O89": [5.23, 10.69, 0.02], "Zn90": [7.69, 8.19, 7.76], "Zn91": [10.29, 6.86, 8.16], "Zn92": [1.55, 6.1, 4.72], "Zn93": [0.2, 3.35, 3.21], "Zn94": [1.78, 3.77, 0.58], "Zn95": [10.51, 10.23, 7.29], "Zn96": [5.43, 7.18, 9.97], "Zn97": [4.33, 2.7, 6.2], "Zn98": [8.96, 9.74, 2.29], "Zn99": [1.98, 9.57, 5.04], "Zn100": [7.74, 6.07, 6.13], "Zn101": [6.83, 1.35, 2.84], "Zn102": [2.18, 1.23, 9.48], "Zn103": [4.72, 1.74, 0.7], "Zn104": [6.16, 8.3, 2.34], "Zr105": [9.68, 1.56, 0.81]}}, "gap_in_hse06_ev": 2.78, "gap_in_r2scan_ev": 1.63, "levels": [{"charges": "+1/0", "above_valence_edge_in_hse06_ev": null, "below_conduction_edge_in_hse06_ev": null, "notes_on_hse06": ["Here there is no value, as a carrier is spread over the cell at charge 0."]}, {"charges": "0/−1", "above_valence_edge_in_hse06_ev": null, "below_conduction_edge_in_hse06_ev": null, "notes_on_hse06": ["Here there is no value, as a carrier is spread over the cell at charge 0 and −1."]}], "states_in_hse06": [{"charge": "+1", "unpaired_electrons": 0, "lowest_of_the_charges_tried_at_fermi_levels": "throughout the gap", "formation_energy_in_r2scan_ev": -6.89, "correction_included_in_hse06_ev": 0.17, "bonds_of_the_added_Zr": "O at 1.96, O at 2.05, O at 2.15, O at 2.23, O at 2.27, O at 2.29, O at 2.63 Å", "unpaired_electrons_tried_in_either_method": [0], "starts": {"HSE06": 1, "r²SCAN": 6}, "largest_force_ev_per_angstrom": 0.01, "relaxed_positions_of_atoms_that_moved_over_0.15_angstrom": {"O34": [9.53, 3.71, 1.85], "O40": [9.31, 10.8, 10.05], "O77": [8.97, 2.72, 10.28]}}, {"charge": "0", "unpaired_electrons": 1, "carriers": "some spread over the cell", "bonds_of_the_added_Zr": "O at 1.96, O at 2.05, O at 2.15, O at 2.23, O at 2.27, O at 2.30, O at 2.60 Å", "atoms_with_most_spin": [{"atom": "In17", "spin": 0.04, "from_the_added_atom_angstrom": 6.3, "bonds": "O at 2.07, O at 2.08, O at 2.19, O at 2.19, O at 2.23 Å"}], "unpaired_electrons_tried_in_either_method": [1], "starts": {"HSE06": 2, "r²SCAN": 8}, "largest_force_ev_per_angstrom": 0.01, "relaxed_positions_of_atoms_that_moved_over_0.15_angstrom": {"O34": [9.53, 3.7, 1.86], "O40": [9.31, 10.8, 10.05], "O77": [8.97, 2.71, 10.29]}}, {"charge": "−1", "unpaired_electrons": 0, "carriers": "some spread over the cell", "bonds_of_the_added_Zr": "O at 1.96, O at 2.05, O at 2.14, O at 2.22, O at 2.26, O at 2.31, O at 2.57 Å", "other_minima": [{"uncorrected_energy_over_this_in_hse06_ev": 0.46, "unpaired_electrons": 2}], "unpaired_electrons_tried_in_either_method": [0, 2], "starts": {"HSE06": 4, "r²SCAN": 13}, "largest_force_ev_per_angstrom": 0.009, "relaxed_positions_of_atoms_that_moved_over_0.15_angstrom": {"O34": [9.53, 3.7, 1.87], "O40": [9.31, 10.79, 10.06], "O77": [8.97, 2.71, 10.31]}}]}